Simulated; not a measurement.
{"formula": "SrSn(AsO4)2", "space_group": "P-3", "property": "spin–orbit splittings at the band edges", "method": {"name": "r²SCAN with spin–orbit coupling", "program": "dft", "known_error": "In our tests on 11 semiconductors with no atom heavier than tellurium, r²SCAN's split-off energies were typically 5% under the measured ones (in Carrier and Wei, arXiv:cond-mat/0403409), while its gaps are usually too narrow, and its spin splittings have had only one test against measurement (Sakano et al., arXiv:1205.3005)."}, "notes": ["The bands, and so the gap, were made self-consistent with spin–orbit coupling, with no atom moved.", "The crystal has an inversion, which with time reversal keeps every level twofold, so no band's spins are split.", "Coordinates of k are in the reciprocal axes of the conventional cell.", "The remaining notes are on the crystal's structure and ground state.", "The gap in r²SCAN is typically 20 to 30% too narrow, by our tests."], "structure": {"cell": {"a": 5.056, "c": 7.493}, "sites": [["Sr", "1a", 0, 0, 0], ["Sn", "1b", 0, 0, 0.5], ["As", "2d", "1/3", "2/3", 0.2568], ["O", "2d", "1/3", "2/3", 0.0361], ["O", "6g", 0.0376, 0.3284, 0.3271]], "relaxed_in": "r²SCAN", "starting_structure": "a calculated one from the Alexandria database"}, "values": {"r²SCAN_gap_without_the_coupling_eV": 3.45, "r²SCAN_gap_with_the_coupling_eV": 3.46, "valence_top_at": "near k = (0.33, 0.33, 0.17)", "conduction_bottom_at": "Γ", "valence_spin_splitting_meV": 0, "valence_spin_splitting_coefficient_α_eV_Å": 0, "conduction_spin_splitting_meV": 0, "conduction_spin_splitting_coefficient_α_eV_Å": 0}, "ground_state": {"method": "r²SCAN", "program": "dft", "energy_above_hull_meV_per_atom": 56, "magnetic_order": "none"}, "notes_on_the_results": {"notes": ["Without the coupling, neither edge is a threefold level that lies clear of the other bands, so no split-off energy is given."]}, "run_times": {"this_property": ["r²SCAN+SOC single point with band energies (12 atoms, 75 k-points, with a search for the band edges over many further k-points): 9 s on 16 vCPUs (AMD EPYC)."]}}